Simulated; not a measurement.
{"formula": "PuAu2Zn3", "space_group": "P6/mmm", "property": "electric field gradients and quadrupole couplings", "method": {"name": "r²SCAN", "program": "dft", "known_error": "These runs use the DFT code's usual PAW data, as the ground state did."}, "notes": ["The gradients are for atoms at rest. Vzz is the tensor's principal value of largest size. A coupling is the size of eQVzz/h, for the isotope's tabulated quadrupole moment Q (Stone, IAEA, INDC(NDS)-0833, 2021).", "Spin–orbit coupling is left out, which can move the gradients at and beside Pu and Au. In our tests it moved some heavy elements' by next to nothing, and Bi's in Bi₂Se₃ by over half.", "The gradients are those of the magnetic state, whose order, uneven filling of the orbitals or slight distortion can give a site a gradient or an asymmetry that the structure's symmetry forbids. Where it makes a site's atoms differ, the largest is given. An NQR line leaves out the hyperfine field of that order, which would split it.", "The remaining notes are on the crystal's structure and ground state.", "A partly filled 5f shell has several states in r²SCAN, and a calculation can end in one that is up to 0.1 eV per atom above the lowest, with another gap and another ranking of the magnetic orders. In our tests, r²SCAN's volumes for metals with moments on plutonium ran from 6% too small to 10% too large.", "The ground state's moments on plutonium are the spins alone, without the orbital moments that spin–orbit coupling brings. The real moments on plutonium, and their order, may be quite different, and in many such metals they vanish.", "DFT can miss strong correlation in the 5f bands of plutonium, so the real states at the Fermi level may be quite different.", "r²SCAN can give a metal moments that are too large, or that the real one lacks, and can choose the wrong order."], "caution": "Some of these results are doubtful; see the notes after them.", "structure": {"cell": {"a": 5.413, "c": 4.385}, "sites": [["Pu", "1a", 0, 0, 0], ["Au", "2c", "1/3", "2/3", 0], ["Zn", "3g", 0.5, 0, 0.5]], "relaxed_in": "r²SCAN", "starting_structure": "a calculated one from the Alexandria database"}, "values": {"sites": {"Pu": {"Vzz_1e21_V_per_m2": null}, "Au": {"Vzz_1e21_V_per_m2": -12.9, "asymmetry": 0.0, "Vzz_axis": "along c", "isotope": "197Au", "quadrupole_coupling_size_MHz": 171, "highest_NQR_line_MHz": 85.3}, "Zn": {"Vzz_1e21_V_per_m2": -4.48, "asymmetry": 0.92, "isotope": "67Zn", "quadrupole_coupling_size_MHz": 13.2, "highest_NQR_line_MHz": 3.54}}}, "ground_state": {"method": "r²SCAN", "program": "dft", "energy_above_hull_meV_per_atom": 0, "magnetic_order": "ferromagnetic", "kind_of_order_is_decided_in_this_method": false}, "notes_on_the_results": {"notes": ["In 10²¹ V/m², Vzz comes out as +10.9 (asymmetry 0.00) at Pu. That isn't given as a value, since the f shell may be partly filled, and this calculation can't be relied on for which of its orbitals are filled.", "By Löwdin's projections in the DFT code, Au's d orbitals hold 9.67 electrons, and dxy + dx²−y² − (dxz + dyz)/2 − dz² is −0.02, with z along the axis of Vzz. These counts move charge from anions to cations, so they compare only between sites with like neighbours, and to about 0.03 electron. A positive imbalance makes Vzz more positive, but uneven p orbitals, which aren't counted, often outweigh it.", "The gradient at Au is less sure than the known error says. Those of linear gold(I) were 11 to 38% too small, and those of square-planar gold(III) up to 1.9 mm/s off, most of all where the measured one is near zero.", "At Zn, a coarser mesh of k-points may change the gradient by up to a quarter, or by 0.04 × 10²¹ V/m² where it is small.", "Where the asymmetry is near 1, Vzz's sign and axis say little.", "The remaining notes are on the crystal's structure and ground state.", "The magnetic order is undecided, since the lowest states are too close to rank with confidence.", "Spin–orbit coupling takes the ground state's density of states at the Fermi level from 1.04 to 0.77 per eV per atom. So large a change may come from a sharp peak, and is then unreliable."]}, "run_times": {"this_property": ["r²SCAN single point with electric field gradients (6 atoms, 4,275 k-points, spin-polarised): 3.6 min on 4 vCPUs (Intel Xeon).", "r²SCAN single point with electric field gradients on a coarser k-mesh as a check (6 atoms, 2,160 k-points, spin-polarised): 89 s on 4 vCPUs (Intel Xeon).", "r²SCAN single point (6 atoms, 1,200 k-points, spin-polarised): 1.9 min on 4 vCPUs (Intel Xeon).", "Together these used 28 vCPU-minutes."]}}